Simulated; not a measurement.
{"formula": "TiSeS", "space_group": "P6_3mc", "property": "relaxed structure and formation energy", "method": {"name": "r²SCAN+rVV10", "program": "dft", "known_error": "On layered crystals in our tests, it missed measured formation enthalpies by 0.08 eV per atom and volumes by 1.9% on average. Its competing phases and elements may have used any of our builds. Put on one zero, their energies agreed within 0.13 meV per atom in nine of ten, but about one magnetic run in fifty ended in another state."}, "notes": ["A learned potential took the relaxation's first steps, and DFT finished it. No distortion of lower symmetry was looked for, except any that an order of spins or orbitals brings, so the crystal may be unstable against one.", "The hull is built from a list of measured and predicted phases of these elements, in the same method. Most of those were relaxed by a learned potential and then loosely by DFT, which in a few left the potential's cell as it was.", "In our tests the cohesive energies of 22 transition metals missed by 0.4 eV per atom on average, and a compound carries its elements' errors in proportion.", "The formation energy is relative to ω-Ti (lower in r²SCAN+rVV10 than its usual form), trigonal Se and orthorhombic S₈."], "caution": "Some of these results are doubtful; see the notes after them.", "structure": {"cell": {"a": 3.474, "c": 12.134}, "sites": [["Ti", "2b", "1/3", "2/3", 0], ["Se", "2b", "1/3", "2/3", 0.369], ["S", "2a", 0, 0, 0.1102]], "relaxed_in": "r²SCAN+rVV10", "before_relaxation": {"source": "a calculated one from the Open Quantum Materials Database", "space_group": "P6_3mc", "cell": {"a": 3.461, "c": 13.126}, "sites": [["Ti", "2b", "1/3", "2/3", 0], ["Se", "2b", "1/3", "2/3", 0.376], ["S", "2a", 0, 0, 0.1024]]}}, "values": {"formation_energy_eV_per_atom": -1.406, "energy_above_hull_meV_per_atom": 8, "cohesive_energy_eV_per_atom": 4.97, "band_gap_eV": 0.0, "states_at_fermi_level_per_eV_per_atom": 0.13, "unenhanced_sommerfeld_coefficient_mJ_per_K2_per_mol_of_atoms": 0.3, "density_g_per_cm3": 4.16, "volume_Å3_per_atom": 21.14, "magnetic_order": "none", "dimensions_of_bonding": 2, "is_polar": true, "nearest_neighbours_Å": {"Ti–S": 2.41, "Ti–Se": 2.56}, "neighbours": {"Ti": "3 S at 2.41 Å and 3 Se at 2.56 Å [TiS₃Se₃ octahedron, angles 85 to 92°]", "Se": "3 Ti at 2.56 Å", "S": "3 Ti at 2.41 Å"}, "shortest_distances_of_other_pairs_Å": {"Ti–Ti": 3.47}, "lowest_mixture_of_other_formulas": [{"formula": "Ti3Se2S4", "space_group": "P3m1", "share_of_atoms": 0.75, "formation_energy_eV_per_atom": -1.446, "structure_is_from": "the Materials Project"}, {"formula": "TiSe2", "space_group": "P-3m1", "share_of_atoms": 0.25, "formation_energy_eV_per_atom": -1.304, "structure_is_from": "the Materials Project"}], "energy_above_that_mixture_meV_per_atom": 4}, "notes_on_the_results": {"notes": ["The states at the Fermi level are averaged over about 0.1 eV. Its bands overlap so little that this average may be what gives it most of them, so they and the Sommerfeld coefficient are only rough.", "Through its 3 Se and 3 S, Ti shares edges with 6 Ti.", "The strongest bonds, judged by their lengths, form layers, and the shortest contact between those is Se–S at 3.73 Å.", "The crystal lies 8 meV per atom above another structure of this formula, one from the Materials Project in space group P3m1. That structure has a formation energy of −1.413 eV per atom and 20.7 Å³ per atom, and is listed with 3 atoms in its primitive cell. On its own mesh of k-points, that structure's gap is zero in r²SCAN+rVV10.", "No lower state came from starting with parallel spins.", "It has no gap, as the valence and conduction bands overlap, by at least 0.11 eV.", "Its bands, in r²SCAN+rVV10, touch or overlap only slightly, and that functional can close a real gap."]}, "run_times": {"relaxation_and_ground_state": ["The learned potential PET-MAD, first guess at the structure, which DFT may not use (6 atoms): 13 s on 4 vCPUs (AMD EPYC).", "r²SCAN+rVV10 single point, 4 runs (6 atoms): from 5 s (300 k-points, light settings) to 11 s (98 k-points, spin-polarised) on 4 vCPUs (AMD EPYC), summing to 35 s.", "r²SCAN+rVV10 relaxation (6 atoms, 363 k-points, 7 steps): 18 s on 4 vCPUs (AMD EPYC).", "r²SCAN+rVV10 relaxation (6 atoms, 784 k-points, 5 steps): 11 s on 16 vCPUs (AMD EPYC).", "r²SCAN+rVV10 single point with band energies, 2 runs (6 atoms, 484 k-points): 8 s (bands at 180 k-points) and 11 s (bands at 450 k-points) on 16 vCPUs (AMD EPYC).", "r²SCAN+rVV10 single point with band energies (6 atoms, 484 k-points, bands at 13 k-points): 10 s on 4 vCPUs (AMD EPYC).", "Together these used 13 vCPU-minutes."]}}